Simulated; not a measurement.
{"formula": "AgInCr4Se8", "space_group": "F-43m", "property": "piezoelectric response", "method": {"name": "r²SCAN, from the Berry phases and stresses of strained cells, the Born charges and the vibrations at Γ, at 0 K, with those charges from Berry phases, and with the electronic permittivity in HSE06, in its magnetic order", "program": "dft", "known_error": "In our tests of r²SCAN on three crystals like wurtzite, d₃₃ was 2 to 20% from the measured one, and a soft crystal's coefficients, or those whose electrons' and atoms' parts largely cancel, can be much further off; none of those tests was on a magnet."}, "notes": ["The coefficients are the independent ones of one domain, in Voigt's notation, with x along a and y in the plane of a and b. e is for a held strain, and d for a free crystal. Both change sign in the inverted crystal.", "The remaining notes are on the crystal's structure and ground state.", "r²SCAN can choose the wrong magnetic order, or give one to a crystal that really has none."], "caution": "Some of these results are doubtful; see the notes after them.", "structure": {"cell": {"a": 10.78}, "sites": [["Ag", "4a", 0, 0, 0], ["In", "4c", 0.25, 0.25, 0.25], ["Cr", "16e", 0.6292, 0.6292, 0.6292], ["Se", "16e", 0.389, 0.389, 0.389], ["Se", "16e", 0.8613, 0.8613, 0.8613]], "relaxed_in": "r²SCAN", "starting_structure": "a calculated one from the Materials Project"}, "values": {"largest_longitudinal_e_C_per_m2": 0.02, "largest_longitudinal_d_pC_per_N": 0.3, "largest_shear_d_pC_per_N": 0.5, "size_of_hydrostatic_d_pC_per_N": 0.0, "largest_longitudinal_g_mV_m_per_N": 2.9, "largest_thickness_coupling_k2_percent": 0.0, "largest_shear_thickness_coupling_k2_percent": 0.0, "largest_clamped_film_e31f_C_per_m2": 0.02, "largest_harvesting_figure_GPa": 0.0, "e_C_per_m2": {"e14": -0.02}, "d_pC_per_N": {"d14": -0.5}, "elastic_constants_GPa": {"C11": 97.4, "C12": 59.8, "C44": 35.9}}, "ground_state": {"method": "r²SCAN", "program": "dft", "energy_above_hull_meV_per_atom": 0, "magnetic_order": "ferromagnetic"}, "notes_on_the_results": {"notes": ["Perturbation theory here doesn't take r²SCAN with spin, so the electronic permittivity, on which k² and g rest in part, is HSE06's. The DFT code puts the error of ε∞ from its k-points at 0.39, or 4.1% of its mean, which is within the 5% that we allow. In our tests HSE06's electronic permittivity was 5% below the measured one in MnO, and 7 to 25% below PBEsol+U's in four oxides.", "The longitudinal e is largest in size along [111], at −0.02 C/m². Of that, −0.07 comes from the electrons with the atoms held, and +0.05 from the atoms' shifts.", "A plate's most nearly longitudinal thickness vibration has a coupling k² of under 0.1%, however the plate is cut. A shear thickness vibration's k² is under 0.1% in any cut.", "In a film that its substrate holds in the plane, the transverse coefficient e₃₁,f, which is the charge on its faces for a stretch in the plane, is up to 0.02 C/m² in size, with the film's normal along (x, y, z) = (0.56, 0.56, 0.62). The harvesting figure e₃₁,f²/ε is under 0.1 GPa.", "In size, the largest longitudinal d is 0.3 pC/N, along [111]. The largest voltage coefficient g of a plate with electrodes on its faces, which is d over the free crystal's permittivity, both along its normal, is 2.9 mV m/N, along [111]. The largest shear coefficient of any cut is 0.5 pC/N in size, with the field along [001], and the shear in the plane normal to the field. The crystal isn't polar, so an equal pressure on all sides gives no polarisation.", "No total e here reaches 0.1 C/m², and two programs' values can differ by 0.02 C/m², so e and the figures that follow from it are rough.", "A comparison in PBEsol, with a U of 2.8 eV on Cr, on the crystal relaxed again, gave no result. In PBEsol+U the gap is only 0.07 eV, under our limit of 0.1 eV, below which the response to a field may not be converged. That relaxation, and any run in PBEsol with phonons or Berry phases, count in this record's times, but not in its values.", "The remaining notes are on the crystal's structure and ground state.", "The gap depends on the magnetic order: on the k-points of the final runs in r²SCAN, an order with opposed spins at +6.9 meV per Cr has a gap about 0.5 eV wider than the given order's.", "Without a U, the gap in r²SCAN of a compound with moments on an open d shell can be several times too narrow."]}, "run_times": {"this_property": ["r²SCAN finite-difference Γ-point phonons with their ground state (14 atoms, 5×5×5 k-mesh, spin-polarised): 3.8 min on 16 vCPUs (AMD EPYC).", "r²SCAN single point with Berry-phase polarisation, 2 runs (14 atoms, spin-polarised): 37 s (5×5×5 k-mesh) and 61 s (6×6×6 k-mesh) on 4 vCPUs (AMD EPYC).", "r²SCAN single point with Berry-phase polarisation, 10 runs (14 atoms, spin-polarised): from 23 s (5×5×5 k-mesh) to 77 s (6×6×6 k-mesh) on 16 vCPUs, summing to 6.4 min.", "HSE06 single point (14 atoms, 3×3×3 k-mesh, spin-polarised): 64 s on 16 vCPUs (AMD EPYC).", "HSE06 DFPT permittivity and Born charges with their ground state (14 atoms, 3×3×3 k-mesh, 6×6×6 k-mesh for the field's response in a reduced basis, 2×2×2 k-mesh for the exact exchange in that response, spin-polarised): 25 min on 32 vCPUs (AMD EPYC).", "PBEsol+U single point, 13 runs (14 atoms, spin-polarised): from 5 s (16 k-points, light settings) to 54 s (3×3×3 k-mesh) on 4 vCPUs, summing to 4.9 min.", "PBEsol+U search for the lowest filling of the orbitals, 2 runs (14 atoms, 2×2×2 k-mesh, spin-polarised, light settings): 4 to 8 s each on 4 vCPUs.", "PBEsol+U relaxation, 2 runs (14 atoms, spin-polarised): 18 s (5×5×5 k-mesh, 2 steps) and 21 s (4×4×4 k-mesh, 5 steps) on 4 vCPUs (Intel Xeon 6975P-C).", "PBEsol+U single point with band energies, 3 runs (14 atoms, 7×7×7 k-mesh, spin-polarised): from 39 s (bands at 2 k-points) to 2.7 min (bands at 48 k-points) on 4 vCPUs (Intel Xeon), summing to 4.1 min.", "Together these used 17 vCPU-hours."]}}